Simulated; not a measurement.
{"formula": "Fr2NaFeF6", "space_group": "Fm-3m", "property": "refractive index and optical absorption", "method": {"name": "r²SCAN+U by independent particles, moved to HSE06's gap, without excitons, local fields, phonons or spin–orbit coupling", "program": "dft", "known_error": "We have no test on magnets, and in our tests on 54 other crystals with direct gaps over 1.2 eV, it missed the refractive index measured below the gap by 3% on average."}, "notes": ["In a magnet one shift for all transitions is crude, and those within an ion's own shell, which colour many such crystals, are missing.", "The onsets share the error of HSE06's gap. In our tests on 44 magnetic insulators of 3d metals, HSE06 missed the measured gap, mostly an edge of absorption, by 0.7 eV on average, and was usually too wide.", "The remaining notes are on the crystal's structure and ground state.", "Nearly all the compounds of Fr from which the hull is built are copies of like elements' compounds, so a missing competing phase is likelier than usual.", "In our tests on five chlorides and bromides, the gap in r²SCAN with a U was up to 1.5 eV too narrow. We have tested no fluoride, whose gap may be several eV too narrow.", "r²SCAN+U can choose the wrong magnetic order, or give one to a crystal that really has none."], "caution": "Some of these results are doubtful; see the notes after them.", "values": {"refractive_index_at_long_wavelengths": 1.58, "electronic_permittivity": 2.48, "refractive_index_at_589_nm": 1.59, "abbe_number": 61, "onset_of_direct_absorption_at_1_per_μm_eV": 5.87, "onset_above_band_gap_eV": 0.54, "onset_of_direct_absorption_at_10_per_μm_eV": 5.91, "direct_absorption_at_589_nm_per_μm": 0, "efficiency_of_an_ideal_solar_cell_0.5_μm_thick_by_direct_absorption_percent": 0.0}, "structure": {"cell": {"a": 8.871}, "sites": [["Fr", "8c", 0.25, 0.25, 0.25], ["Na", "4a", 0, 0, 0], ["Fe", "4b", 0.5, 0.5, 0.5], ["F", "24e", 0.2783, 0, 0]], "relaxed_in": "r²SCAN+U (U = 2.5 eV on Fe)", "starting_structure": "a guess, made by putting other elements into another crystal's structure, with its cell estimated from like compounds, by learned potentials and a fit to DFT's volumes"}, "ground_state": {"method": "r²SCAN+U", "program": "dft", "energy_above_hull_meV_per_atom": 14, "magnetic_order": "antiferromagnetic", "kind_of_order_is_decided_in_this_method": false}, "notes_on_the_results": {"notes": ["Every transition is moved up by 1.33 eV, which makes the least direct gap 5.33 eV, as in HSE06. That is also its band gap.", "The transition across r²SCAN+U's least direct gap is forbidden or nearly so: its Kane energy 2|p|²/m is under 0.01 eV. The first transition at that point whose mean Kane energy is 1 eV or more lies 3.01 eV higher.", "Direct absorption that is under 1 per μm, but can still matter in a thick piece, begins at the least direct gap of 5.33 eV.", "Up to 12 eV, the mean ε₂, smoothed by 0.1 eV, has 5 peaks, of which the lowest in energy and the most prominent are 0.89 at 6.0 eV, 1.4 at 6.6 eV, 2.8 at 8.5 eV and 2.7 at 11.5 eV.", "The order of its spins splits polarisations that the given structure makes alike, so the spread of the onsets is unsure, and the birefringence may owe something to that order.", "The remaining notes are on the crystal's structure and ground state.", "The crystal lies 14 meV per atom above another structure of this formula, one built by analogy with a form of Cs₂NaFeF₆, in space group R-3m.", "The magnetic order is undecided, since the lowest states are too close to rank with confidence."]}, "run_times": {"this_property": ["HSE06 single point with band energies (20 atoms, 18 k-points, bands at 4 k-points, spin-polarised): 35 s on 32 vCPUs (Intel Xeon).", "r²SCAN+U single point with independent-particle optics, 2 runs (20 atoms, 108 k-points, spin-polarised): 44 s (1 k-point for the optics, 49 empty bands) and 3.7 min (80 empty bands, k·p interpolation between the k-points) on 16 vCPUs.", "Together these used 89 vCPU-minutes."]}}